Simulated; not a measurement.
{"subject": "Diffusion of one Sb adatom on Si(100)-(2×1), with one Cl on each dimer atom", "series": ["Adatoms on Si(100)-(2×1), with one Cl on each dimer atom, in which the adatom changes"], "substrate": "The cell has Cl₈H₁₆Si₅₆ and one adatom, in 10.87 × 10.87 Å at 90°, and is 26.4 Å high. The slab was cut from the bulk crystal, with 7 atomic layers and an H-capped back. The lowest 2 layers and their H are held. Its lattice constants are r²SCAN+rVV10's. The clean slab was relaxed in each semilocal method, also from one random shake, which found nothing lower by over 0.02 eV.", "method": {"r²SCAN+rVV10": "Plane-wave PAW in the DFT code, with a cutoff of 510 eV (the middle of a smooth one), 2 × 2 k-points shifted off Γ, Gaussian smearing of 0.01 eV extrapolated to zero, and a dipole correction. Spin is collinear, with a free moment. Each site and saddle is converged to 0.03 eV/Å on DFT's own forces, and each saddle's DFT curvature along its path is negative or nearly zero, unless a doubt says otherwise. Forces had an SCF tolerance of 1e-6 eV an atom, which is looser than the default. Each energy had the default, and the program's search for lower electronic states.", "rev-vdW-DF2": "Converged in the same way in the same cell, with a cutoff of 510 eV. Its points began at r²SCAN+rVV10's, and it had no search of its own for other sites or paths.", "PBEsol": "Converged in the same way in the same cell, with a cutoff of 510 eV. Its points began at r²SCAN+rVV10's, and it had no search of its own for other sites or paths.", "HSE06+D3(BJ)": "Single points on r²SCAN+rVV10's structures, at 510 eV, with the search for lower electronic states. D3 has its published weights, under which its coefficients can jump along a path, so the barriers are HSE06's without it. Only each route's highest saddle was repeated.", "search": "The learned potential PET-MAD-S v1.6.0 and then PET-OMat-S v1.0.0, corrected to this case's 79 r²SCAN+rVV10 points, proposed the structures. From 14 unlike places it found 4 sites and traced 4 paths between sites. Exchange with the surface's atoms isn't covered. Every energy here is DFT's, but which sites a saddle joins, and the stability of each point in other directions, rest on that corrected potential. Two uncorrected potentials also relaxed starts on and between the surface's caps. DFT tried 4 proposals of theirs, which gave no site under the lowest until then. Routes that stop at a minimum beneath the surface weren't sought.", "left_out": "The energies have no zero-point or thermal part, and no spin–orbit coupling. The cell is neutral, and the surface has no defects but those named."}, "known_errors": ["Against 87 measured barriers on flat faces, mostly of metals, r²SCAN+rVV10's median error is 26% (0.08 eV), more often too high than too low, which misses our mark of 20%. Between cases that share an adatom or a substrate and differ by over 0.1 eV, it has the right order in 169 of 186 pairs, with a mean error of 47% of the mean difference. The measurements have errors too, and those of different laboratories sometimes differ severalfold. Only 9 of them aren't on metals (Ge(001), Si(001), TiO2(110), graphene), and there the median error is 31% (0.09 eV), or 26% in PBEsol.", "Against 26 measured adsorption energies of metal atoms, nearly all on metals, r²SCAN+rVV10's median error is 26% (0.53 eV; always guessing the measured median gives 15%), and it binds too strongly in 21. That misses our mark of 10%.", "A harder search from other starts, begun on another potential, was made for 19 random cases of this sort (4 slower ones, on the less symmetric faces above all, had not ended, and may do worse). It changed 1 of 18 barriers by over 0.03 eV (+0.12 eV), and 3 more had a value in only one of the searches. Rearranged structures are only met by chance, and it met one over 0.1 eV below the usual search's lowest in 4 of those cases. In one its lowest site was 0.1 eV (3%) lower.", "Thicker or wider slabs of this sort weren't tried with an adatom."], "meanings": "An adsorption energy is from the clean slab and the free atom, and is negative where the atom binds. A barrier for hopping is the highest saddle on the lowest route that was found from the adatom's lowest site to a copy of it, less that site's energy. A structure counts as rearranged, and not as a site, if an atom of the slab has left its place, or if the adatom lies over 2 Å below where it would touch the slab from above (by covalent radii). The capping Cl isn't counted in that height, so a site may lie between the caps or under them. At a site no such Cl has come off the slab.", "doubts": ["Some of these results are doubtful; see the notes after them."], "energies_eV": {"barrier for hopping, in the easiest direction": {"r²SCAN+rVV10": 0.035, "rev-vdW-DF2": 0.035, "PBEsol": 0.023}, "barrier for hopping, in any other direction": {"r²SCAN+rVV10": 0.044, "rev-vdW-DF2": 0.046, "PBEsol": 0.035}, "adsorption energy": {"r²SCAN+rVV10": -0.154, "rev-vdW-DF2": -0.175, "PBEsol": -0.08, "HSE06+D3(BJ)": -0.226}, "adsorption energy in the rearranged structure": {"r²SCAN+rVV10": -1.328}}, "not_found": ["HSE06 has no barrier for hopping in the easiest direction, as it puts the saddle's structure 0.006 eV below the site's.", "HSE06 has no barrier for hopping in any other direction, as it puts the saddle's structure 0.003 eV below the site's."], "agreement_between_methods": ["The barrier for hopping spans 0.012 eV among these 3 methods, or 39% of their mean size.", "The adsorption energy spans 0.146 eV among these 4 methods, or 92% of their mean size.", "They agree on the sign of each energy that more than one of them gives."], "rates_per_second": {"about": "At 25, 100, 250 and 400 °C, for crossing one copy of that saddle from the site that its barrier counts from, by transition-state theory with no tunnelling or recrossing. Every method takes r²SCAN+rVV10's prefactors, which treat the adatom alone, on a held slab, as a quantum harmonic oscillator. The prefactors haven't been checked against measurements, and an error of 0.1 eV in a barrier changes a rate 49-fold at 25 °C and 5.6-fold at 400 °C.", "hopping, in the easiest direction": {"prefactor": "5.6e11, 5.6e11, 5.6e11, 5.6e11 (from vibrations of 0.5, 0.5 and 0.7 THz at the site, and 0.4 and 0.7 THz across the saddle)", "note": "The barrier is under 3 kT from 25 °C in r²SCAN+rVV10, rev-vdW-DF2 and PBEsol. The motion is then no longer by separate hops, and the rate is only a scale.", "r²SCAN+rVV10": "1.4e11, 1.9e11, 2.6e11, 3.0e11", "rev-vdW-DF2": "1.4e11, 1.9e11, 2.6e11, 3.0e11", "PBEsol": "2.3e11, 2.7e11, 3.3e11, 3.7e11", "fastest_over_slowest": "1.6, 1.5, 1.3, 1.2"}, "hopping, in any other direction": {"prefactor": "5.6e11, 5.6e11, 5.6e11, 5.6e11 (assumed to be that for hopping in the easiest direction, so these rates may be tenfold off or more)", "note": "The barrier is under 3 kT from 25 °C in r²SCAN+rVV10, rev-vdW-DF2 and PBEsol. The motion is then no longer by separate hops, and the rate is only a scale.", "r²SCAN+rVV10": "1.0e11, 1.4e11, 2.1e11, 2.6e11", "rev-vdW-DF2": "9.3e10, 1.3e11, 2.0e11, 2.5e11", "PBEsol": "1.4e11, 1.9e11, 2.6e11, 3.0e11", "fastest_over_slowest": "1.5, 1.4, 1.3, 1.2"}}, "routes_in_r²SCAN+rVV10": {"barrier for hopping, in the easiest direction": "The route runs along the dimer rows. On the corrected potential the route has 1 move, of 3.8 Å, and advances by (2.7, 2.7) Å.", "barrier for hopping, in any other direction": "The route runs across the dimer rows. On the corrected potential the route has 2 moves, of 3.8 and 3.9 Å, and advances by (-5.4, 5.4) Å."}, "sites_and_saddles_in_r²SCAN+rVV10": {"lowest site": {"nearest_neighbours_A": "1 Cl at 3.91, 3 Cl at 3.92", "height_over_the_clean_slab's_outermost_atom_A": 2.82, "most_displaced_atom_of_the_slab": "Cl, by 0.01 Å", "adatom's_Bader_charge_e": 0.06, "adatom's_Hirshfeld_moment_muB": 2.84, "cell's_moment_muB": 3.0, "highest_filled_and_lowest_empty_level_at_the_sampled_k_points_from_the_vacuum_eV": {"r²SCAN+rVV10": [-5.75, -4.73], "HSE06+D3(BJ)": [-6.05, -4.63]}, "atoms_around_the_adatom_A": "Sb 0.00 0.00 0.00; Cl 0.00 2.71 -2.82; Cl -2.72 0.00 -2.82; Cl 2.72 -0.02 -2.82; Cl 0.01 -2.73 -2.82; Si -0.50 3.21 -4.76; Si -3.22 0.50 -4.76; Si 3.22 -0.51 -4.76; Si 0.51 -3.23 -4.76"}, "saddle of the hop in the easiest direction": {"energy_over_the_lowest_site_eV": 0.035, "nearest_neighbours_A": "1 Cl at 3.79, 1 Cl at 3.80", "height_over_the_clean_slab's_outermost_atom_A": 3.26, "most_displaced_atom_of_the_slab": "Cl, by 0.01 Å", "adatom's_Bader_charge_e": 0.04, "adatom's_Hirshfeld_moment_muB": 2.88, "cell's_moment_muB": 3.0, "highest_filled_and_lowest_empty_level_at_the_sampled_k_points_from_the_vacuum_eV": {"r²SCAN+rVV10": [-5.8, -4.69], "HSE06+D3(BJ)": [-6.09, -4.59]}, "adatom's_rough_share_of_the_motion_along_the_path": 1.0, "atoms_around_the_adatom_A": "Sb 0.00 0.00 0.00; Cl 1.38 -1.34 -3.26; Cl -1.35 1.39 -3.26; Cl -1.34 -4.05 -3.26; Cl -4.07 -1.32 -3.26; Cl 4.09 1.38 -3.26; Cl 1.36 4.11 -3.26"}, "saddle of the hop in another direction": {"energy_over_the_lowest_site_eV": 0.044, "nearest_neighbours_A": "1 Cl at 3.85, 1 Cl at 3.86", "height_over_the_clean_slab's_outermost_atom_A": 3.34, "most_displaced_atom_of_the_slab": "Cl, by 0.02 Å", "adatom's_Bader_charge_e": 0.03, "adatom's_Hirshfeld_moment_muB": 2.9, "cell's_moment_muB": 3.0, "highest_filled_and_lowest_empty_level_at_the_sampled_k_points_from_the_vacuum_eV": {"r²SCAN+rVV10": [-5.73, -4.73], "HSE06+D3(BJ)": [-6.03, -4.63]}, "adatom's_rough_share_of_the_motion_along_the_path": 1.0, "atoms_around_the_adatom_A": "Sb 0.00 0.00 0.00; Cl 1.43 1.27 -3.34; Cl -1.29 -1.44 -3.34; Cl -1.26 3.96 -3.34; Cl -3.98 1.24 -3.34; Cl 4.16 -1.46 -3.35; Cl 1.44 -4.18 -3.35"}, "other site 1": {"energy_over_the_lowest_site_eV": 0.015, "nearest_neighbours_A": "2 Cl at 4.05, 2 Cl at 4.06", "height_over_the_clean_slab's_outermost_atom_A": 3.01, "most_displaced_atom_of_the_slab": "Cl, by 0.01 Å", "adatom's_Bader_charge_e": 0.03, "adatom's_Hirshfeld_moment_muB": 2.87, "cell's_moment_muB": 3.0, "highest_filled_and_lowest_empty_level_at_the_sampled_k_points_from_the_vacuum_eV": {"r²SCAN+rVV10": [-5.67, -4.78]}, "atoms_around_the_adatom_A": "Sb 0.00 0.00 0.00; Cl -2.71 -0.01 -3.02; Cl 0.01 2.71 -3.02; Cl 0.00 -2.72 -3.02; Cl 2.72 0.00 -3.02; Si -2.21 -0.51 -4.95; Si 0.51 2.21 -4.95; Si -0.50 -2.22 -4.95; Si 2.22 0.50 -4.95"}, "rearranged structure": {"energy_over_the_lowest_site_eV": -1.173, "nearest_neighbours_A": "1 Cl at 2.36, 1 Si at 2.60", "height_over_the_clean_slab's_outermost_atom_A": 0.61, "most_displaced_atom_of_the_slab": "Cl, by 2.43 Å, with its neighbours 1 Sb at 2.36 Å", "adatom's_Bader_charge_e": 0.65, "adatom's_Hirshfeld_moment_muB": 0.74, "cell's_moment_muB": 1.0, "highest_filled_and_lowest_empty_level_at_the_sampled_k_points_from_the_vacuum_eV": {"r²SCAN+rVV10": [-5.81, -4.67]}, "atoms_around_the_adatom_A": "Sb 0.00 0.00 0.00; Cl -2.14 -0.16 0.98; Si -0.80 0.37 -2.45; Cl 2.49 2.53 -0.66; Cl 2.43 -2.86 -0.64; Si 0.97 1.26 -3.76; Si -2.51 2.08 -2.55"}}, "clean_surface": {"band_edges_on_a_Γ_centred_2x2_mesh_from_the_vacuum_eV": {"r²SCAN+rVV10": [-6.15, -4.9], "HSE06+D3(BJ)": [-6.49, -4.8]}, "the_same_at_the_k_points_of_the_adatom's_runs,_which_can_miss_the_edges": {"r²SCAN+rVV10": [-6.22, -4.71], "HSE06+D3(BJ)": [-6.55, -4.6]}}, "free_atom": {"moment_muB": {"r²SCAN+rVV10": 3.0, "rev-vdW-DF2": 3.0, "PBEsol": 3.0, "HSE06+D3(BJ)": 3.0}}, "notes_on_the_results": {"doubts": ["The search met a structure in which the atom has gone beneath the surface, or displaced or reacted with its atoms, and which is 1.17 eV lower in r²SCAN+rVV10. So any barriers are those of a metastable adatom, and the barrier to that structure, which wasn't calculated, may be lower."]}, "run_times": ["r²SCAN+rVV10 relaxation of a clean slab (80 atoms): 61 s on 16 vCPUs (AMD EPYC).", "search for sites and paths on the learned potential PET-MAD-S v1.6.0 (81 atoms): 192 s on 8 vCPUs (AMD EPYC).", "r²SCAN+rVV10 single points that steer the search in the DFT code, 29 runs (81 atoms): 58 to 412 s each on 16 vCPUs (AMD EPYC, AMD EPYC 9755, Intel Xeon, Intel Xeon 6975P-C, Intel Xeon Platinum 8259CL).", "search for sites and paths on the learned potential PET-OMat-S v1.0.0, corrected to the DFT points so far, 3 runs (81 atoms): 233 to 1,177 s each on 8 vCPUs (AMD EPYC).", "search for sites and paths on the learned potential PET-OMat-S v1.0.0, corrected to the DFT points so far (81 atoms): 479 s on 16 vCPUs (AMD EPYC).", "r²SCAN+rVV10 points that settle a minimum, and its search for lower states, in the DFT code, 7 runs (81 atoms): 175 to 1,430 s each on 16 vCPUs (AMD EPYC, Intel Xeon).", "r²SCAN+rVV10 points that settle a saddle, and its search for lower states, in the DFT code, 5 runs (81 atoms): 197 to 1,838 s each on 16 vCPUs (AMD EPYC, Intel Xeon).", "search for sites between the caps, on the learned potential PET-MAD-S v1.6.0 (81 atoms): 60 s on 16 vCPUs (AMD EPYC).", "search for sites between the caps, on the learned potential PET-OMat-S v1.0.0 (81 atoms): 91 s on 16 vCPUs (AMD EPYC).", "r²SCAN+rVV10 single point of a clean slab, with the search for lower states, in the DFT code (80 atoms): 48 s on 16 vCPUs (AMD EPYC).", "r²SCAN+rVV10 states of a free atom in the DFT code (1 atoms): 122 s on 8 vCPUs (AMD EPYC).", "r²SCAN+rVV10 single point of a clean slab, for its band edges, in the DFT code (80 atoms): 9 s on one H200.", "r²SCAN+rVV10 single points for the adatom's vibrations in the DFT code, 3 runs (81 atoms): 214 to 284 s each on 16 vCPUs (AMD EPYC 9755, Intel Xeon 6975P-C).", "rev-vdW-DF2 relaxation of a clean slab, 2 runs (80 atoms): 29 to 65 s each on 16 vCPUs (AMD EPYC).", "rev-vdW-DF2 single point of a clean slab, with the search for lower states, in the DFT code (80 atoms): 61 s on 16 vCPUs (AMD EPYC).", "rev-vdW-DF2 states of a free atom in the DFT code (1 atoms): 109 s on 8 vCPUs (Intel Xeon).", "rev-vdW-DF2 points that settle a saddle, and its search for lower states, in the DFT code, 2 runs (81 atoms): 163 to 242 s each on 16 vCPUs (AMD EPYC).", "rev-vdW-DF2 points that settle a minimum, and its search for lower states, in the DFT code, 2 runs (81 atoms): 261 to 707 s each on 16 vCPUs (Intel Xeon).", "PBEsol relaxation of a clean slab, 2 runs (80 atoms): 17 to 48 s each on 16 vCPUs (AMD EPYC).", "PBEsol single point of a clean slab, with the search for lower states, in the DFT code (80 atoms): 51 s on 16 vCPUs (AMD EPYC).", "PBEsol states of a free atom in the DFT code (1 atoms): 46 s on 8 vCPUs (Intel Xeon).", "PBEsol points that settle a saddle, and its search for lower states, in the DFT code, 2 runs (81 atoms): 222 to 939 s each on 16 vCPUs (AMD EPYC, Intel Xeon).", "PBEsol points that settle a minimum, and its search for lower states, in the DFT code, 2 runs (81 atoms): 313 to 440 s each on 16 vCPUs (Intel Xeon).", "HSE06+D3(BJ) single point of a clean slab, with the search for lower states, in the DFT code (80 atoms): 27 s on one H200.", "HSE06+D3(BJ) states of a free atom in the DFT code (1 atoms): 38 s on 8 vCPUs (Intel Xeon).", "HSE06+D3(BJ) single point of a clean slab, for its band edges, in the DFT code (80 atoms): 8 s on one H200.", "HSE06+D3(BJ) single points, with the search for lower states, in the DFT code (81 atoms): 103 s on one H100."]}